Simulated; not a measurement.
{"subject": "Diffusion of one Si adatom on monolayer 1T-HfS₂", "series": ["Adatoms on monolayer 1T-HfS₂, in which the adatom changes", "Si adatoms on free-standing monolayers, in which the monolayer changes"], "substrate": "The cell has Hf₁₆S₃₂ and one adatom, in 14.53 × 14.53 Å at 60°, and is 18.4 Å high. The sheet is free-standing, with no atom held, and its unstrained r²SCAN+rVV10 lattice constant is 3.634 Å. The clean slab was relaxed in each semilocal method, also from one random shake, which found nothing lower by over 0.02 eV.", "method": {"r²SCAN+rVV10": "Plane-wave PAW in the DFT code, with a cutoff of 450 eV (the middle of a smooth one), 2 × 2 k-points centred on Γ, Gaussian smearing of 0.01 eV extrapolated to zero, and a dipole correction. Spin is collinear, with a free moment. Each site and saddle is converged to 0.03 eV/Å on DFT's own forces, and each saddle's DFT curvature along its path is negative or nearly zero, unless a doubt says otherwise. Forces had an SCF tolerance of 1e-6 eV an atom, which is looser than the default. Each energy had the default, and the program's search for lower electronic states.", "rev-vdW-DF2": "Converged in the same way at its own lattice constant (-0.1%), with a cutoff of 420 eV. Its points began at r²SCAN+rVV10's, and it had no search of its own for other sites or paths.", "PBEsol": "Converged in the same way at its own lattice constant (-1.0%), with a cutoff of 420 eV. Its points began at r²SCAN+rVV10's, and it had no search of its own for other sites or paths.", "HSE06+D3(BJ)": "Single points on r²SCAN+rVV10's structures, at 420 eV, with the search for lower electronic states. D3 has its published weights, under which its coefficients can jump along a path, so the barriers are HSE06's without it. Only each route's highest saddle was repeated.", "search": "The learned potential PET-MAD-S v1.6.0 and then PET-OMat-S v1.0.0, corrected to this case's 17 r²SCAN+rVV10 points, proposed the structures. From 8 unlike places it found 2 sites and traced 3 paths between sites. Exchange with the surface's atoms isn't covered. Every energy here is DFT's, but which sites a saddle joins, and the stability of each point in other directions, rest on that corrected potential.", "left_out": "The energies have no zero-point or thermal part, and no spin–orbit coupling. The cell is neutral, and the surface has no defects but those named."}, "known_errors": ["Against 87 measured barriers on flat faces, mostly of metals, r²SCAN+rVV10's median error is 26% (0.08 eV), more often too high than too low, which misses our mark of 20%. Between cases that share an adatom or a substrate and differ by over 0.1 eV, it has the right order in 169 of 186 pairs, with a mean error of 47% of the mean difference. The measurements have errors too, and those of different laboratories sometimes differ severalfold. Only 9 of them aren't on metals (Ge(001), Si(001), TiO2(110), graphene), and there the median error is 31% (0.09 eV), or 26% in PBEsol.", "Against 26 measured adsorption energies of metal atoms, nearly all on metals, r²SCAN+rVV10's median error is 26% (0.53 eV; always guessing the measured median gives 15%), and it binds too strongly in 21. That misses our mark of 10%.", "A harder search from other starts, begun on another potential, was made for 10 random cases of this sort. It changed 1 of 8 barriers by over 0.03 eV (+0.03 eV), and 1 more had a value in only one of the searches. Rearranged structures are only met by chance, and it met one over 0.1 eV below the usual search's lowest in none of those cases. In one its lowest site was 0.4 eV (15%) higher.", "In 5 random cases on sheets, a wider cell changed barriers by a mean of 0.01 eV (2% of their mean size) and at most 0.02 eV, and adsorption energies by a mean of 0.03 eV (1% of their mean size) and at most 0.08 eV. In 1 case the larger cell gave no barrier."], "meanings": "An adsorption energy is from the clean slab and the free atom, and is negative where the atom binds. A barrier for hopping is the highest saddle on the lowest route that was found from the adatom's lowest site to a copy of it, less that site's energy. A structure counts as rearranged, and not as a site, if an atom of the slab has left its place, or if the adatom lies over 2 Å below where it would touch the slab from above (by covalent radii).", "doubts": ["Some of these results are doubtful; see the notes after them."], "energies_eV": {"barrier for hopping, in the easiest direction": {"r²SCAN+rVV10": 0.514, "rev-vdW-DF2": 0.513, "PBEsol": 0.583, "HSE06": 0.529}, "adsorption energy": {"r²SCAN+rVV10": -2.319, "rev-vdW-DF2": -2.721, "PBEsol": -3.249, "HSE06+D3(BJ)": -2.28}}, "agreement_between_methods": ["The barrier for hopping spans 0.070 eV among these 4 methods, or 13% of their mean size.", "The adsorption energy spans 0.969 eV among these 4 methods, or 37% of their mean size.", "They agree on the sign of each energy that more than one of them gives."], "rates_per_second": {"about": "At 25, 100, 250 and 400 °C, for crossing one copy of that saddle from the site that its barrier counts from, by transition-state theory with no tunnelling or recrossing. Every method takes r²SCAN+rVV10's prefactors, which treat the adatom alone, on a held slab, as a quantum harmonic oscillator. The prefactors haven't been checked against measurements, and an error of 0.1 eV in a barrier changes a rate 49-fold at 25 °C and 5.6-fold at 400 °C.", "hopping, in the easiest direction": {"prefactor": "6.7e12, 6.5e12, 6.4e12, 6.4e12 (from vibrations of 6.5, 6.5 and 8.7 THz at the site, and 7.5 and 7.7 THz across the saddle)", "r²SCAN+rVV10": "1.4e4, 7.5e5, 7.2e7, 9.1e8", "rev-vdW-DF2": "1.4e4, 7.7e5, 7.4e7, 9.2e8", "PBEsol": "9.3e2, 8.7e4, 1.6e7, 2.8e8", "HSE06": "7.6e3, 4.7e5, 5.2e7, 7.0e8", "fastest_over_slowest": "15, 8.8, 4.7, 3.3"}}, "routes_in_r²SCAN+rVV10": {"barrier for hopping, in the easiest direction": "Routes of this height span the whole plane. On the corrected potential one of them has 2 moves, of 2.1 and 2.1 Å, and advances by (-3.6, 0.0) Å."}, "sites_and_saddles_in_r²SCAN+rVV10": {"lowest site": {"place": "the site above Hf", "nearest_neighbours_A": "3 S at 2.34, 1 Hf at 3.02", "height_over_the_clean_slab's_outermost_atom_A": 1.2, "most_displaced_atom_of_the_slab": "Hf, by 0.39 Å", "adatom's_Bader_charge_e": 1.26, "adatom's_Hirshfeld_moment_muB": 0.02, "cell's_moment_muB": 1.0, "atoms_around_the_adatom_A": "Si 0.00 0.00 0.00; S -1.71 0.99 -1.25; S 1.71 0.99 -1.25; S 0.00 -1.98 -1.25; Hf 0.00 0.00 -3.02; S 3.61 -2.08 -1.18; S 0.00 4.17 -1.18; S -3.61 -2.08 -1.18"}, "saddle of the hop": {"energy_over_the_lowest_site_eV": 0.514, "place": "0.6 Å from the site above a chalcogen of the lower plane", "nearest_neighbours_A": "2 S at 2.25, 1 S at 3.02, 1 Hf at 3.28", "height_over_the_clean_slab's_outermost_atom_A": 1.34, "most_displaced_atom_of_the_slab": "Hf, by 0.14 Å", "adatom's_Bader_charge_e": 1.2, "adatom's_Hirshfeld_moment_muB": 0.18, "cell's_moment_muB": 1.0, "adatom's_rough_share_of_the_motion_along_the_path": 0.85, "atoms_around_the_adatom_A": "Si 0.00 0.00 0.00; S -1.78 -0.39 -1.33; S 1.78 -0.39 -1.32; S 0.00 2.72 -1.33; Hf 0.00 -1.54 -2.90; S 0.00 -3.53 -1.35; Hf -1.82 1.76 -2.87; Hf 1.82 1.76 -2.87"}, "other site 1": {"energy_over_the_lowest_site_eV": 0.181, "place": "the site above a chalcogen of the lower plane", "nearest_neighbours_A": "3 S at 2.32, 3 Hf at 3.48", "height_over_the_clean_slab's_outermost_atom_A": 1.18, "most_displaced_atom_of_the_slab": "Hf, by 0.13 Å", "adatom's_Bader_charge_e": 1.36, "adatom's_Hirshfeld_moment_muB": 0.0, "cell's_moment_muB": 0.99, "atoms_around_the_adatom_A": "Si 0.00 0.00 0.00; S 1.75 -1.01 -1.14; S -1.75 -1.01 -1.14; S 0.00 2.02 -1.14; Hf 1.86 1.08 -2.74; Hf 0.00 -2.15 -2.74; Hf -1.86 1.08 -2.74; S 0.00 0.00 -4.09"}}, "clean_surface": {"band_edges_on_a_Γ_centred_3x3_mesh_from_the_vacuum_eV": {"r²SCAN+rVV10": [-6.71, -5.08], "HSE06+D3(BJ)": [-7.02, -4.89]}, "the_same_at_the_k_points_of_the_adatom's_runs,_which_can_miss_the_edges": {"r²SCAN+rVV10": [-6.71, -5.08], "HSE06+D3(BJ)": [-7.02, -4.89]}}, "free_atom": {"moment_muB": {"r²SCAN+rVV10": 2.0, "rev-vdW-DF2": 2.0, "PBEsol": 2.0, "HSE06+D3(BJ)": 2.0}}, "notes_on_the_results": {"doubts": ["In r²SCAN+rVV10 the lowest site, saddle of the hop and other site 1 have partly filled or nearly touching levels, so the energy and moment there may depend on the cell and the k-mesh, and no polaron was sought.", "For the lowest site and saddle of the hop, the program warned in HSE06+D3(BJ) of excitonic instability.", "For the lowest site, the program warned in HSE06+D3(BJ) that the state's uneven filling of the k-points may be an artefact of exact exchange.", "In HSE06+D3(BJ) the lowest site and saddle of the hop have partly filled or nearly touching levels, so the energy and moment there may depend on the cell and the k-mesh, and no polaron was sought."]}, "run_times": ["r²SCAN+rVV10 scan of a sheet's lattice constant in the DFT code (3 atoms): 15 s on 8 vCPUs (AMD EPYC).", "r²SCAN+rVV10 relaxation of a clean slab (48 atoms): 100 s on 16 vCPUs (AMD EPYC).", "search for sites and paths on the learned potential PET-MAD-S v1.6.0 (49 atoms): 65 s on 8 vCPUs (AMD EPYC).", "r²SCAN+rVV10 single points that steer the search in the DFT code, 5 runs (49 atoms): 161 to 273 s each on 16 vCPUs (AMD EPYC, Intel Xeon).", "search for sites and paths on the learned potential PET-OMat-S v1.0.0, corrected to the DFT points so far, 4 runs (49 atoms): 87 to 189 s each on 8 vCPUs (AMD EPYC, Intel Xeon).", "r²SCAN+rVV10 points that settle a minimum, and its search for lower states, in the DFT code, 2 runs (49 atoms): 427 to 620 s each on 16 vCPUs (AMD EPYC).", "r²SCAN+rVV10 points that settle a saddle, and its search for lower states, in the DFT code (49 atoms): 1,485 s on 16 vCPUs (Intel Xeon).", "r²SCAN+rVV10 single point of a clean slab, with the search for lower states, in the DFT code (48 atoms): 96 s on 16 vCPUs (AMD EPYC).", "r²SCAN+rVV10 states of a free atom in the DFT code (1 atoms): 172 s on 8 vCPUs (AMD EPYC).", "r²SCAN+rVV10 single point of a clean slab, for its band edges, in the DFT code (48 atoms): 9 s on one H200.", "r²SCAN+rVV10 single points for the adatom's vibrations in the DFT code, 2 runs (49 atoms): 245 to 308 s each on 16 vCPUs (AMD EPYC).", "rev-vdW-DF2 scan of a sheet's lattice constant in the DFT code (3 atoms): 22 s on 8 vCPUs (AMD EPYC).", "rev-vdW-DF2 relaxation of a clean slab, 2 runs (48 atoms): 21 to 74 s each on 16 vCPUs (AMD EPYC).", "rev-vdW-DF2 single point of a clean slab, with the search for lower states, in the DFT code (48 atoms): 48 s on 16 vCPUs (AMD EPYC).", "rev-vdW-DF2 states of a free atom in the DFT code (1 atoms): 184 s on 8 vCPUs (AMD EPYC).", "rev-vdW-DF2 points that settle a minimum, and its search for lower states, in the DFT code, 2 runs (49 atoms): 359 to 469 s each on 16 vCPUs (Intel Xeon).", "rev-vdW-DF2 points that settle a saddle, and its search for lower states, in the DFT code (49 atoms): 287 s on 16 vCPUs (AMD EPYC).", "PBEsol scan of a sheet's lattice constant in the DFT code (3 atoms): 12 s on 8 vCPUs (AMD EPYC).", "PBEsol relaxation of a clean slab, 2 runs (48 atoms): 11 to 49 s each on 16 vCPUs (AMD EPYC).", "PBEsol single point of a clean slab, with the search for lower states, in the DFT code (48 atoms): 43 s on 16 vCPUs (AMD EPYC).", "PBEsol states of a free atom in the DFT code (1 atoms): 39 s on 8 vCPUs (AMD EPYC).", "PBEsol points that settle a minimum, and its search for lower states, in the DFT code, 2 runs (49 atoms): 227 to 321 s each on 16 vCPUs (AMD EPYC).", "PBEsol points that settle a saddle, and its search for lower states, in the DFT code (49 atoms): 339 s on 16 vCPUs (Intel Xeon).", "HSE06+D3(BJ) single point of a clean slab, with the search for lower states, in the DFT code (48 atoms): 32 s on one H200.", "HSE06+D3(BJ) states of a free atom in the DFT code (1 atoms): 82 s on 8 vCPUs (AMD EPYC).", "HSE06+D3(BJ) single point of a clean slab, for its band edges, in the DFT code (48 atoms): 13 s on one H200.", "HSE06+D3(BJ) single points, with the search for lower states, in the DFT code (49 atoms): 1,751 s on 32 vCPUs (AMD EPYC)."]}